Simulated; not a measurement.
{"formula": "NH4SnBr3", "space_group": "P2_1", "property": "Bader charges", "method": {"name": "r²SCAN+rVV10, with Bader's analysis of the density", "program": "our DFT code", "known_error": "In our tests on over 100 crystals, our DFT code's and VASP's mean charges of an element differed by 0.01 e in the median, and by about 0.3 e at most, in perchlorates, where our DFT code's match a calculation with all the electrons."}, "notes": ["A Bader charge is not an oxidation state: in a salt it's usually smaller, and in an alloy it also counts how the atoms share the space.", "Our own script averages the atoms' charges, and gives any maximum of the density on a bond between two like atoms of a non-metal or metalloid to those atoms.", "The values leave out spin–orbit coupling.", "The remaining notes are on the crystal's structure and ground state.", "The gap in r²SCAN+rVV10 is typically 20 to 30% too narrow, by our tests.", "With spin–orbit coupling a gap in r²SCAN+rVV10 is usually too narrow, so it needn't be nearer the real one than the gap without."], "structure": {"cell": {"a": 4.352, "b": 11.099, "c": 7.379, "beta": 106.75}, "sites": [["N", "2a", 0.2365, 0, 0.4948], ["H", "2a", 0.0343, 0.0228, 0.3887], ["H", "2a", 0.1702, 0.9707, 0.6105], ["H", "2a", 0.3636, 0.934, 0.4495], ["H", "2a", 0.3742, 0.0758, 0.5337], ["Sn", "2a", 0.0275, 0.7372, 0.0234], ["Br", "2a", 0.0875, 0.4963, 0.1414], ["Br", "2a", 0.3621, 0.2903, 0.6891], ["Br", "2a", 0.3651, 0.6838, 0.7493]], "relaxed_in": "r²SCAN+rVV10", "starting_structure": "a calculated one from the Alexandria database"}, "values": {"mean_charges_e": {"N": -1.15, "H": 0.48, "Sn": 1.19, "Br": -0.66}, "mean_basin_volumes_Å3": {"N": 15.3, "H": 3.1, "Sn": 23.8, "Br": 39.6}}, "ground_state": {"method": "r²SCAN+rVV10", "program": "our DFT code", "energy_above_hull_meV_per_atom": 8, "magnetic_order": "none"}, "notes_on_the_results": {"notes": ["The remaining notes are on the crystal's structure and ground state.", "The crystal's relaxation began in space group P1 with 18 atoms in the primitive cell, and ended within 0.03 Å of the higher symmetry of space group P2_1."]}, "run_times": {"this_property": ["Our DFT code, r²SCAN+rVV10 single point with Bader charges (18 atoms, 135 k-points): 39 s on 16 vCPUs (Intel Xeon)."]}}